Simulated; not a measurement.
{"formula": "Cs2Bi2ZnS5", "space_group": "Pnma", "property": "Bader charges", "method": {"name": "r²SCAN+rVV10, with Bader's analysis of the density", "program": "our DFT code", "known_error": "In our tests on over 100 crystals, our DFT code's and VASP's mean charges of an element differed by 0.01 e in the median, and by about 0.3 e at most, in perchlorates, where our DFT code's match a calculation with all the electrons."}, "notes": ["Sites are numbered by element in the order of the structure's list, and are given only where an element's atoms differ by 0.05 e or more.", "A Bader charge is not an oxidation state: in a salt it's usually smaller, and in an alloy it also counts how the atoms share the space.", "Our own script averages the atoms' charges, and gives any maximum of the density on a bond between two like atoms of a non-metal or metalloid to those atoms.", "The values leave out spin–orbit coupling.", "The remaining notes are on the crystal's structure and ground state.", "Without spin–orbit coupling, the gap in r²SCAN+rVV10 of a compound of Pb, Bi or Po can be far wider than the real one, as it is in PbTe and Bi₂Te₃.", "With spin–orbit coupling a gap in r²SCAN+rVV10 is usually too narrow, so it needn't be nearer the real one than the gap without."], "caution": "The crystal's structure or ground state is in some doubt; see the notes after the results.", "structure": {"cell": {"a": 15.819, "b": 4.09, "c": 18.151}, "sites": [["Cs", "4c", 0.0059, 0.25, 0.122], ["Cs", "4c", 0.4601, 0.25, 0.8807], ["Bi", "4c", 0.2512, 0.25, 0.5171], ["Bi", "4c", 0.2921, 0.25, 0.1987], ["Zn", "4c", 0.2045, 0.25, 0.8562], ["S", "4c", 0.107, 0.25, 0.7576], ["S", "4c", 0.1401, 0.25, 0.9719], ["S", "4c", 0.2155, 0.25, 0.3451], ["S", "4c", 0.3194, 0.25, 0.6496], ["S", "4c", 0.3672, 0.25, 0.0619]], "relaxed_in": "r²SCAN+rVV10", "starting_structure": "a calculated one from the Materials Project"}, "values": {"mean_charges_e": {"Cs": 0.81, "Bi": 1.37, "Zn": 0.9, "S": -1.05}, "charges_of_unlike_sites_e": {"S1": -1.07, "S2": -1.04, "S3": -1.09, "S4": -0.99, "S5": -1.07}, "mean_basin_volumes_Å3": {"Cs": 37.6, "Bi": 22.2, "Zn": 13.3, "S": 31.7}}, "ground_state": {"method": "r²SCAN+rVV10", "program": "our DFT code", "energy_above_hull_meV_per_atom": 0, "magnetic_order": "none"}, "notes_on_the_results": {"notes": ["The remaining notes are on the crystal's structure and ground state.", "The ground state's band edges weren't searched for again with spin–orbit coupling, so its gap with that may be too wide."]}, "run_times": {"this_property": ["Our DFT code, r²SCAN+rVV10 single point with Bader charges (40 atoms, 32 k-points): 39 s on 16 vCPUs (AMD EPYC)."]}}